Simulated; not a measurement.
{"formula": "CaTa2O6", "space_group": "Fm-3m", "property": "spin–orbit splittings at the band edges", "method": {"name": "r²SCAN with spin–orbit coupling", "program": "dft", "known_error": "In our tests on 11 semiconductors with no atom heavier than tellurium, r²SCAN's split-off energies were typically 5% under the measured ones (in Carrier and Wei, arXiv:cond-mat/0403409), while its gaps are usually too narrow, and its spin splittings have had only one test against measurement (Sakano et al., arXiv:1205.3005)."}, "notes": ["The bands, and so the gap, were made self-consistent with spin–orbit coupling, with no atom moved.", "The crystal has an inversion, which with time reversal keeps every level twofold, so no band's spins are split.", "The remaining notes are on the crystal's structure and ground state.", "The gap in r²SCAN is typically 20 to 30% too narrow, by our tests.", "With spin–orbit coupling a gap in r²SCAN is usually too narrow, so it needn't be nearer the real one than the gap without."], "values": {"r²SCAN_gap_without_the_coupling_eV": 2.63, "r²SCAN_gap_with_the_coupling_eV": 2.5, "valence_top_at": "Γ", "conduction_bottom_at": "Γ", "valence_split_off_energy_eV": 0.017, "valence_spin_splitting_meV": 0, "valence_spin_splitting_coefficient_α_eV_Å": 0, "conduction_split_off_energy_eV": 0.41, "conduction_spin_splitting_meV": 0, "conduction_spin_splitting_coefficient_α_eV_Å": 0}, "measured": ["Measured on CaTa2O6 (phase not stated): band gap 4.0 eV."], "structure": {"cell": {"a": 7.864}, "sites": [["Ca", "4a", 0, 0, 0], ["Ta", "8c", 0.25, 0.25, 0.25], ["O", "24d", 0, 0.25, 0.25]], "relaxed_in": "r²SCAN", "starting_structure": "a calculated one from the Materials Project"}, "ground_state": {"method": "r²SCAN", "program": "dft", "energy_above_hull_meV_per_atom": 119, "magnetic_order": "none"}, "notes_on_the_results": {"notes": ["Without the coupling, the valence edge at Γ is a threefold level. With it, the edge there is fourfold, counting spins, and a twofold level lies 17 meV lower, which is the split-off energy.", "Without the coupling, the conduction edge at Γ is a threefold level. With it, the edge there is fourfold, counting spins, and a twofold level lies 407 meV higher, which is the split-off energy.", "The remaining notes are on the crystal's structure and ground state.", "The crystal lies 119 meV per atom above another structure of this formula, a measured one (COD 9012587) in space group Pnma."]}, "run_times": {"this_property": ["r²SCAN+SOC single point with band energies (9 atoms, 4×4×4 k-mesh, with a search for the band edges over many further k-points): 4 s on 16 vCPUs (AMD EPYC)."]}}